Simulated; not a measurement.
{"formula": "K3PrAc2Se6", "space_group": "C2/m", "property": "effective masses", "method": {"name": "r²SCAN+rVV10 without spin–orbit coupling or phonons, as the bare bands' conductivity masses, averaged over each edge's carriers at 300 K", "program": "Our DFT code and BoltzTraP2 26.3.1", "known_error": "We have no test with 4f electrons in the core, and in our tests against HSE06 with spin–orbit coupling, r²SCAN's mean masses were 8% off for the electrons of 12 semiconductors and 13% off for the holes of nine, which were mostly too light."}, "notes": ["A carrier's mass is the harmonic mean over directions.", "The distance to the next band is the least at one k-point, among the states within 0.1 eV of the edge.", "Spin–orbit coupling on its heavy atoms can change the masses markedly.", "Real 4f levels, which are left out, can lie within the gap, and then take the place of a band edge.", "Coordinates of k are in the reciprocal axes of the conventional cell.", "The remaining notes are on the crystal's structure and ground state.", "Pr is calculated as trivalent, with its 4f electrons held in the core, so their moment and levels are left out. Its PAW file is pslibrary's, regenerated with an added f projector that was set by agreement with VASP.", "The gap in r²SCAN+rVV10 is usually too narrow, but the 4f levels that are left out, above all Pr's and Tb's, can really lie inside a wide gap, and make the real one narrower still.", "With spin–orbit coupling a gap in r²SCAN+rVV10 is usually too narrow, so it needn't be nearer the real one than the gap without.", "The ground state's values with spin–orbit coupling are our DFT code's without it, plus the changes that VASP finds in r²SCAN, since our DFT code can't add it with our PAW files that hold 4f electrons in the core."], "caution": "The crystal's structure or ground state is in some doubt; see the notes after the results.", "structure": {"cell": {"a": 19.921, "b": 4.483, "c": 9.181, "beta": 105.08}, "sites": [["K", "2a", 0, 0, 0], ["K", "4i", 0.3332, 0, 0.6664], ["Pr", "2c", 0, 0, 0.5], ["Ac", "4i", 0.335, 0, 0.17], ["Se", "4i", 0.1565, 0, 0.5925], ["Se", "4i", 0.1726, 0, 0.0688], ["Se", "4i", 0.4959, 0, 0.2757]], "relaxed_in": "r²SCAN+rVV10", "starting_structure": "a calculated one from the Alexandria database"}, "values": {"electron_mass_mₑ": 0.57, "electron_masses_by_direction_mₑ": {"along b": 0.46, "at 10° from the normal to the ab plane": 0.58, "at 10° from a": 0.76}, "electron_density_of_states_mass_mₑ": 1.1, "effective_density_of_conduction_states_at_300_K_per_cm3": 2.9e+19, "conduction_bottom_at": "zone-boundary point k = (1, 0, 0)", "distance_to_the_next_conduction_band_eV": 0.36, "hole_mass_mₑ": 1.5, "hole_masses_by_direction_mₑ": {"at 18° from [10−1]": 2.8, "across that direction": 1.2}, "hole_density_of_states_mass_mₑ": 2.0, "effective_density_of_valence_states_at_300_K_per_cm3": 7e+19, "valence_top_at": "Γ", "distance_to_the_next_valence_band_eV": 0.0}, "ground_state": {"method": "r²SCAN+rVV10", "program": "our DFT code", "energy_above_hull_meV_per_atom": 5, "magnetic_order_without_4f_moments": "none"}, "notes_on_the_results": {"notes": ["The remaining notes are on the crystal's structure and ground state.", "The ground state's band edges weren't searched for again with spin–orbit coupling, so its gap with that may be too wide."]}, "run_times": {"this_property": ["Our DFT code, r²SCAN+rVV10 single point with band energies, 6 runs (12 atoms, 24 k-points): from 12 s (bands at 78 k-points) to 65 s (bands at 256 k-points) on 16 vCPUs, summing to 3.0 min.", "BoltzTraP2, band interpolation and Boltzmann transport (12 atoms, 9 bands, 618 irreducible k-points): 20 s on 4 vCPUs (AMD EPYC).", "Together these used 50 vCPU-minutes."]}}